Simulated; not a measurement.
{"formula": "Ba2AlSnSe5", "space_group": "Cmc2_1", "property": "orbital make-up of the electronic states", "method": {"name": "r²SCAN+rVV10, with Löwdin's projections of the states", "program": "our DFT code", "known_error": "In our tests on 61 crystals, our DFT code and VASP agreed within 0.05 eV on a centre and 1 point on a share nine times in ten, but another choice of orbitals often changes a share by 10 to 60% of itself, and typically moves a centre by 0.1 eV, or by 0.3 for an early metal's d and 0.7 for a metal's p."}, "notes": ["Our DFT code projects the states on free atoms' orbitals, made orthogonal by Löwdin's method, and our own script averages over energy, so counts and shares are approximate.", "A shell's centre is the mean energy of the middle 80% of its filled states, over all its element's atoms, and its marks are the means around their 10% and 90% points. Its count includes its share of the bonds, so a formally empty shell has one too.", "Energies are from the Fermi level, and states are counted down to −17 eV. A shell may have gaps between its marks, so its centre is a mean and needn't be a level. Weight in a distant band can pull a mark far out, and the centre too.", "Densities of states are of both spins, and are converged to about 5%, except beside narrow peaks and in dips. Those at the Fermi level are averaged over about 0.1 eV, so beside a steep edge they take in its tail.", "The rest of the states lies in shells that aren't named, such as most elements' outer s, or in no orbital, as between the atoms. Most metals' empty p shells aren't projected on, so their neighbours' counts and shares take in part of that weight.", "The empty d shell of Ba is projected on for the shares, and not for the counts.", "The d shell of Ba is wide enough to take in part of the neighbours' states, so its weight at the Fermi level can be too high.", "These states are calculated without spin–orbit coupling, which would split Ba 5p, Se 4p and Sn 5p."], "structure": {"cell": {"a": 4.192, "b": 18.833, "c": 13.182}, "sites": [["Ba", "4a", 0, 0.1143, 0], ["Ba", "4a", 0, 0.1278, 0.3661], ["Al", "4a", 0, 0.4399, 0.2522], ["Sn", "4a", 0, 0.2116, 0.6562], ["Se", "4a", 0, 0.0423, 0.6536], ["Se", "4a", 0, 0.2879, 0.016], ["Se", "4a", 0, 0.3164, 0.3068], ["Se", "4a", 0, 0.3516, 0.6809], ["Se", "4a", 0, 0.5014, 0.407]], "relaxed_in": "r²SCAN+rVV10", "starting_structure": "a calculated one from the Alexandria database"}, "values": {"filled_shells": {"Ba 5p": {"electrons_per_atom": 6.0, "centre_eV": -13.03, "lower_mark_eV": -13.9, "upper_mark_eV": -12.1}, "Al 3p": {"electrons_per_atom": 1.7, "centre_eV": null, "lower_mark_eV": null, "upper_mark_eV": -2.6}, "Sn 5s": {"electrons_per_atom": 1.6, "centre_eV": -6.37, "lower_mark_eV": -10.6, "upper_mark_eV": -0.1}, "Sn 5p": {"electrons_per_atom": 1.9, "centre_eV": null, "lower_mark_eV": null, "upper_mark_eV": -2.5}, "Se 4p": {"electrons_per_atom": 4.9, "centre_eV": -2.59, "lower_mark_eV": -5.0, "upper_mark_eV": -1.5}}, "states_at_the_fermi_level_per_eV_per_atom": 0.44, "mean_states_per_eV_per_atom_in_ranges_from_the_fermi_level": {"−1.5 to 0 eV": 0.23, "−0.3 to 0 eV": 0.34, "0 to 0.3 eV": 0.3, "0 to 1.5 eV": 0.075}, "shares_at_the_fermi_level_percent": {"Se 4p": 53, "Sn 5s": 29, "Ba 5d": 7, "Sn 5p": 4, "Al 3p": 2, "the rest": 6}, "states_at_the_fermi_level_per_eV_per_atom_of_its_element": {"Ba 5d": 0.14, "Al 3p": 0.062, "Sn 5s": 1.15, "Sn 5p": 0.14, "Se 4p": 0.42}}, "ground_state": {"method": "r²SCAN+rVV10", "program": "our DFT code", "energy_above_hull_meV_per_atom": 56, "magnetic_order": "none"}, "notes_on_the_results": {"notes": ["Part of Al 3p lies far down, among the s bands, which pull its lower mark down to −13.5 eV, and can pull its centre too, which comes out at −6.59 eV, so neither is given as a value.", "Part of Sn 5p lies far down, among the s bands, which pull its lower mark down to −13.2 eV, and can pull its centre too, which comes out at −4.96 eV, so neither is given as a value.", "Within 1.5 eV of the Fermi level the density of states, per eV and atom and averaged over about 0.1 eV, is highest (1.18) at the lower end of that range. Unaveraged, it is under 0.002, as in a gap or a very light band, from about +0.52 to +1.37 eV."]}, "run_times": {"this_property": ["Our DFT code, r²SCAN+rVV10 single point with density of states, 2 runs (18 atoms, 243 k-points, 1,280-point k-mesh for the density of states): 4.4 to 4.6 min each on 16 vCPUs (AMD EPYC).", "Of these, the runs added for the analysis of the shells (methods run: r²SCAN+rVV10) used 70 vCPU-minutes.", "Of these, the runs added for the analysis of the Fermi level (methods run: r²SCAN+rVV10) used 74 vCPU-minutes.", "A calculation may also rest on runs that weren't added for it."]}}